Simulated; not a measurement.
{"formula": "BaZn2(AsO4)2", "space_group": "P2_1/c", "property": "point defect", "of": {"defect": "Zn on Ba's site"}, "method": {"name": "r²SCAN supercell at one k-point, searched from several starting structures in PBEsol, relaxed in VASP, given its energies by single points in our DFT code, corrected for its size, and set against HSE06's band edges", "program": "VASP 6.6.1 for the supercells' structures, with our DFT code for their energies, our DFT code for the band edges and the permittivity, and pydefect 0.10.1 for the correction", "known_error": "This sort of defect wasn't checked systematically, but donors' levels deeper than 0.1 eV were 0.4 eV from measured ones on average, and anion vacancies' 0.6 eV, and localised holes were up to 0.8 eV too deep; formation energies were 0.5 eV off for Schottky and Frenkel pairs, nearly all in halides, and a like calculation of neutral oxygen vacancies was 0.8 eV off. All those tests but the oxygen vacancies' had VASP's energies for the supercells, and not our DFT code's. The cells weren't relaxed again in our DFT code, which would usually change the energies only slightly. A capture's relaxation and emission peak are more sensitive to that."}, "notes": ["Charges from +2 to −2 were calculated, in a supercell of 104 atoms whose images lie 12.7 Å apart. There, at one mean-value k-point, away from Γ, VASP relaxed 21 defect structures with PBEsol, and then, with r²SCAN, the best at each charge that the defect held. A relaxation stops, often at its first step in the second functional, once it is predicted to gain under 4 meV more in the first or 8 meV in the second, and that gain is counted. One that runs out of steps may have up to 50 meV left. The size correction (after Kumagai and Oba) uses a static permittivity of 7.2 to 7.5 by axis.", "O₂ is taken as no richer than at 1000 K and 1 bar, and all else is at 0 K.", "The remaining notes are on the crystal's structure and ground state.", "The gap in r²SCAN is typically 20 to 30% too narrow, by our tests."], "caution": "Some of these results are doubtful; see the notes after them.", "structure": {"cell": {"a": 8.831, "b": 10.027, "c": 9.405, "beta": 91.41}, "sites": [["Ba", "4e", 0.2491, 0.0855, 0.1097], ["Zn", "4e", 0.0804, 0.6857, 0.0568], ["Zn", "4e", 0.4291, 0.0758, 0.7194], ["As", "4e", 0.0598, 0.0861, 0.7431], ["As", "4e", 0.4476, 0.7007, 0.067], ["O", "4e", 0.0093, 0.0638, 0.3076], ["O", "4e", 0.06, 0.1958, 0.6081], ["O", "4e", 0.0547, 0.6308, 0.6226], ["O", "4e", 0.2364, 0.08, 0.8174], ["O", "4e", 0.282, 0.6424, 0.0018], ["O", "4e", 0.4195, 0.1942, 0.5594], ["O", "4e", 0.4383, 0.6381, 0.6206], ["O", "4e", 0.4903, 0.1032, 0.2959]], "relaxed_in": "r²SCAN", "starting_structure": "a measured one from the Crystallography Open Database"}, "values": {"host_band_gap_eV": 5.2, "stable_charges": [1, 0, -1], "transition_levels": [{"charges": "+1/0", "above_valence_band_eV": 1.31, "below_conduction_band_eV": 3.89, "kind": "hole localised at the defect"}, {"charges": "0/-1", "above_valence_band_eV": 4.78, "below_conduction_band_eV": 0.41}], "formation_energy_with_fermi_level_at_valence_band_top_eV": {"+2": null, "+1": 0.22, "0": 1.53, "-1": 6.31, "-2": 11.69}, "formation_energy_with_fermi_level_in_mid_gap_eV": 1.53, "growth_for_these_energies": {"favours_the_defect": "most", "chemical_potentials_from_elements_at_0_K_eV": {"Zn": -1.67, "Ba": -6.34}, "in_equilibrium_with": ["solid Zn₃(AsO₄)₂ from the Materials Project"]}, "opposite_growth": {"chemical_potentials_from_elements_at_0_K_eV": {"Zn": -1.4, "Ba": -5.54}, "in_equilibrium_with": ["solid Ba₃(AsO₄)₂ from the Materials Project"], "adds_to_formation_energy_eV": 0.54}, "unpaired_electrons": {"+1": 1, "0": 0, "-1": 1}, "capture_of_a_carrier": {"charge_before": 1, "captures": "electron", "zero_phonon_line_eV": 3.89, "relaxation_energy_eV": 1.19, "mean_phonon_energy_meV": 60, "huang_rhys_factor": 19.8, "classical_barrier_to_nonradiative_capture_eV": 1.52, "emission_peak_if_radiative_eV": 2.69, "emission_width_at_300_K_eV": 0.7}}, "ground_state": {"method": "r²SCAN", "program": "our DFT code", "energy_above_hull_meV_per_atom": 0, "magnetic_order": "none"}, "notes_on_the_results": {"notes": ["Aligned by the mean electrostatic potential, HSE06's valence-band top lies 0.90 eV below r²SCAN's, and its conduction-band bottom 0.44 eV above r²SCAN's, whose gap is 3.86 eV with the supercell's settings. Unless it is said below, a deep level stays put while those edges move, so its depth changes by that edge's shift.", "The formation energies and levels are from single points in our DFT code with r²SCAN, at the same k-point, on the structures that VASP relaxed: the perfect cell's and the defect's at charges of +2, +1, 0, −1 and −2, and also as the trapped hole distorts it. The elements' energies are our DFT code's too, as the chemical potentials are. The structures, the spins, the orbitals that decide which states count and the relaxation that follows a capture are VASP's. So are r²SCAN's own gap and band edges above, and the energy by which the perfect crystal traps a carrier, which therefore compares only roughly with the energies here.", "At the level (+1/0) the hole is localised on a single O (one with 1 As and 1 Zn neighbours). Its energy is taken from the orbital that it empties, in the distorted cell with that orbital filled, since r²SCAN would spread it out, and moves with the valence-band top from r²SCAN to HSE06.", "At a charge of 0, it has 5 O at 2.00 to 2.29 Å, where Ba had 7 O at 2.72 to 2.86 Å (of which 3 O are now 4.20 to 4.75 Å away), and lies 2.1 Å off the site. At a charge of −1, with one unpaired electron and 52% of the atoms' spin on one Zn, it has 3 O at 2.10 to 2.14 Å, where Ba had 7 O at 2.72 to 2.86 Å (of which 4 O are now 3.25 to 3.53 Å away), and lies 0.9 Å off the site. At a charge of +1 the defect has the localised hole. 73% of its orbital is on one O, with 15% on another O nearby. The first O's bond to As, of 1.68 Å, lengthens by 0.08 Å, and its bond to Zn, of 1.88 Å, lengthens by 0.10 Å. The O moves 0.24 Å relative to those neighbours.", "At a charge of +2 it or the atoms near it can rearrange, but the best such structure that was found didn't come out stable: it has 5 O at 2.02 to 2.37 Å, where Ba had 7 O at 2.72 to 2.86 Å (of which 3 O are now 3.78 to 4.21 Å away), and lies 1.5 Å off the site, and 3 O atoms have moved 0.7 to 1.0 Å off their sites, and two O have formed a bond of 1.52 Å.", "At a charge of +1 the defect can capture an electron from the conduction-band bottom, which frees 3.89 eV. The atoms then move, by 3.5 amu^½ Å in mass-weighted distance, and give 1.19 eV to phonons, so the emission peaks at 2.69 eV. Of that relaxation, 0.33 eV is the correction for the cell's size, mostly for the ions' polarisation beyond it. The motion and its forces are only those within the cell. By the forces that set off that motion, the phonons' mean energy is 60 meV, and so the Huang–Rhys factor is 20. That makes the band 0.63 eV wide at half its height in the cold, and 0.70 eV at 300 K. The two states' parabolas cross 1.5 eV up, which is the classical barrier to capture without light. Any error in HSE06's gap passes into these energies. Stiff modes rule the phonons' mean energy, so the Huang–Rhys factor is a lower bound. The electron is taken from its band's edge, though by this method it first traps itself in this crystal, by 0.52 eV, which would lower the zero-phonon line by as much. In our tests in GaN, this method's emission peaks were 0.15 to 0.9 eV too low.", "By this method a hole also traps itself in the perfect crystal, by 0.83 eV, so no more than the rest of its depth binds it to the defect.", "At a charge of −2, where it isn't stable, the last carriers may be the band's own, which only so small a cell holds near the defect. The level (0/−1) lies inside r²SCAN's own conduction band, and would leave the gap if it moved with that edge to HSE06's. By this method, the last electron at a charge of −1 is bound hardly more deeply, if at all, than one that traps itself in the perfect crystal, which gains 0.52 eV with its self-interaction avoided. So it may belong or pass to the host, and that charge may not be stable. At a charge of 0 it has moved so far that it is really an interstitial beside a vacancy. An electron that might trap itself beside it wasn't sought. Only the nearest neighbours are listed, so longer bonds may be left out. HSE06 often makes so wide a gap too narrow, by a few tenths of an eV or, in the widest, by over 2 eV, so levels may lie further from one edge or both than is given, and one just inside the true gap may be missed. The edges' error also passes into the formation energies of charged states, and of those with a shallow or localised carrier.", "With two or more holes, this defect may have a lower structure than the search found, since the atoms around it can then bond or move in more ways than were tried. So the values that this is likeliest to change aren't given, and the others are for the structures that were found."]}, "run_times": {"this_property": ["Our DFT code, r²SCAN single point (52 atoms, 16 k-points): 13 s on 16 vCPUs (AMD EPYC).", "Our DFT code, HSE06 single point (52 atoms, 8 k-points): 4.2 min on 32 vCPUs (AMD EPYC).", "Our DFT code, r²SCAN single point with band energies (52 atoms, 24 k-points, bands at 4 k-points): 19 s on 16 vCPUs (AMD EPYC).", "Our DFT code, r²SCAN DFPT Γ-point phonons, permittivity and Born charges with their ground state (52 atoms, 16 k-points, further k-points of its own for the field's response): 4.8 min on 16 vCPUs (AMD EPYC).", "pydefect, finite-size charge corrections, 30 runs: 1 to 7 s each on 4 vCPUs (AMD EPYC), summing to 72 s.", "Our DFT code, r²SCAN single point, 7 runs (104 atoms, 1 k-point): from 51 s to 6.6 min (spin-polarised, charged cell) on 4 vCPUs (Intel Xeon), summing to 16 min.", "Our DFT code, r²SCAN single point with band energies (52 atoms, 24 k-points, bands at 12 k-points): 3.4 min on 4 vCPUs (Intel Xeon).", "Its runs, timed or not, include those on the perfect crystal, and any on an element, but not those behind its hull of competing phases."]}}